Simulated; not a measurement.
{"formula": "ZnSnAs2", "space_group": "I-42d", "property": "relaxed structure and ground state", "method": {"name": "r²SCAN+D3", "program": "dft", "in_general": "The crystal is relaxed with density functional theory in a plane-wave PAW code, using r²SCAN+D3, with spin. That is r²SCAN, a meta-GGA functional, with the D3(BJ) correction for dispersion forces. DFT starts from a learned potential's guess (PET-MAD or PET-OMat) where that lies near the starting structure, and from the starting structure too where the guess goes far. A few collinear magnetic orders are tried wherever a moment survives, and the relaxation keeps the starting symmetry unless such an order lowers it. All this is at 0 K, for perfectly ordered crystals, without zero-point energy, spin–orbit coupling or a Hubbard U. D3 adds an attraction between pairs of atoms, whose strength goes by their elements and their numbers of neighbours. It is used with Becke–Johnson damping and without its three-body term. D4 has one, but its pair terms differ too, since they depend on charges and have other fitted numbers. In the binding between layers, chains or molecules, that difference outweighed the triples in about half of 38 crystals that we compared. For some elements the pairs' strength can change abruptly with the number of neighbours, which put steps of up to 75 meV per atom in the energies of their measured crystals as we scaled the cells. Such steps turned up with Cr, Mn, Fe, Co, Ni, Ge, Mo, Tc, Ru, Pd, In, Sn, W, Re, Tl and Pb, though seldom with some of them."}, "notes": ["The dispersion term of r²SCAN+D3 can change abruptly with an atom's number of neighbours. As we scaled measured crystals' cells, this put steps of up to 6 meV per atom in the energies of some with Sn. We didn't check this crystal or its elements' references for such a step. One could make its cell and energy wrong."], "values": {"volume_Å3_per_atom": 24.88, "density_g_per_cm3": 5.57, "formation_energy_eV_per_atom": -0.249, "band_gap_eV": 0.41, "least_direct_gap_eV": 0.41, "magnetic_order": "none"}, "structure": {"cell": {"a": 5.832, "c": 11.705}, "sites": [["Zn", "4a", 0, 0, 0], ["Sn", "4b", 0, 0, 0.5], ["As", "8d", 0.2263, 0.25, 0.125]], "relaxed_in": "r²SCAN+D3", "starting_structure": "a measured one from the Crystallography Open Database", "before_relaxation": {"space_group": "I-42d", "cell": {"a": 5.851, "c": 11.702}, "sites": [["Zn", "4a", 0, 0, 0], ["Sn", "4b", 0, 0, 0.5], ["As", "8d", 0.237, 0.25, 0.125]]}}, "measured": ["Measured at an unlisted temperature: a = 5.851 Å and c = 11.702 Å (Pfister, Acta Crystallographica 16, 153, 1963; COD 2310651). The relaxed volume is 0.6% smaller. In the measured cell, the relaxed fractional coordinates put every atom within 0.07 Å of its measured place."], "notes_on_the_results": {"notes": ["Relaxed ZnSnAs₂: space group I-42d, 8 atoms in the primitive cell, 24.88 Å³ per atom, 5.57 g/cm³", "Neighbours: Zn has 4 As at 2.45 Å [ZnAs₄ tetrahedron]. Sn has 4 As at 2.61 Å [SnAs₄ tetrahedron]. As has 2 Zn at 2.45 Å and 2 Sn at 2.61 Å.", "Formation energy: −0.249 eV per atom, from hcp Zn (space group P6_3/mmc), grey Sn (space group Fd-3m) and grey As (space group R-3m).", "Magnetism: no moments survive from a start with parallel spins.", "Band gap (r²SCAN+D3): 0.41 eV, direct, at Γ."]}, "run_times": {"this_calculation": ["r²SCAN+D3 single point, 3 runs (8 atoms): from 14 s (256 k-points) to 34 s (75 k-points, spin-polarised) on 4 vCPUs (Intel Xeon), summing to 64 s.", "r²SCAN+D3 relaxation (8 atoms, 5×5×5 k-mesh, 5 steps): 51 s on 4 vCPUs (Intel Xeon).", "r²SCAN+D3 single point with band energies, 2 runs (8 atoms, 147 k-points): 15 s (bands at 3 k-points) and 26 s (bands at 70 k-points) on 4 vCPUs (Intel Xeon).", "s-dftd3, D3 dispersion energies at several volumes (8 atoms): 1 s on 4 vCPUs (AMD EPYC).", "Together these used 10 vCPU-minutes."]}}